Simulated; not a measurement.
{"formula": "La3ScMg2", "space_group": "P4/mmm", "property": "relaxed structure and formation energy", "method": {"name": "r²SCAN", "program": "dft", "known_error": "On alloys and other crystals with few anions or none in our tests, it missed measured formation enthalpies by 0.05 eV per atom and volumes by 1.5% on average. Its competing phases and elements may have used any of our builds. Put on one zero, their energies agreed within 0.13 meV per atom in nine of ten, but about one magnetic run in fifty ended in another state."}, "notes": ["A learned potential took the relaxation's first steps, and DFT finished it. No distortion of lower symmetry was looked for, except any that an order of spins or orbitals brings, so the crystal may be unstable against one.", "The hull is built from a list of measured and predicted phases of these elements, in the same method. Most of those were relaxed by a learned potential and then loosely by DFT, which in a few left the potential's cell as it was.", "In our tests the cohesive energies of 22 transition metals missed by 0.4 eV per atom on average, and a compound carries its elements' errors in proportion.", "The states at the Fermi level are averaged over about 0.1 eV.", "A label such as La1 counts that element's sites, in the structure's order.", "The formation energy is relative to double hcp La, hcp Sc (ferromagnetic in r²SCAN, unlike the real metal; the moments lower that metal by about 40 meV per Sc atom) and hcp Mg.", "Our list of phases has no other structure of this formula, so none was compared."], "caution": "Some of these results are doubtful; see the notes after them.", "values": {"formation_energy_eV_per_atom": -0.042, "energy_above_hull_meV_per_atom": 46, "cohesive_energy_eV_per_atom": 3.25, "band_gap_eV": 0.0, "states_at_fermi_level_per_eV_per_atom": 1.21, "unenhanced_sommerfeld_coefficient_mJ_per_K2_per_mol_of_atoms": 2.85, "density_g_per_cm3": 4.48, "volume_Å3_per_atom": 31.54, "magnetic_order": "ferrimagnetic", "kind_of_order_is_decided_in_this_method": false, "net_moment_μB_per_formula_unit": 0.21, "dimensions_of_bonding": 3, "is_polar": false, "nearest_neighbours_Å": {"La–Mg": 3.42, "La–Sc": 3.46}, "neighbours": {"La1": "8 Mg at 3.46 Å and 6 La (4 at 3.95 and 2 at 4.02 Å)", "La2": "4 Mg at 3.42 Å, 4 Sc at 3.46 Å and 6 La (4 at 3.95, 1 at 4.02 and 1 at 4.09 Å)", "Sc": "8 La at 3.46 Å and 4 Sc at 3.95 Å", "Mg": "8 La (4 at 3.42 and 4 at 3.46 Å)"}, "shortest_distances_of_other_pairs_Å": {"Mg–Mg": 3.95}, "lowest_mixture_of_other_formulas": [{"formula": "LaMg", "space_group": "Pm-3m", "share_of_atoms": 0.556, "formation_energy_eV_per_atom": -0.125, "structure_is_from": "the Materials Project"}, {"formula": "La4Mg", "space_group": "I4/mmm", "share_of_atoms": 0.278, "formation_energy_eV_per_atom": -0.065, "structure_is_from": "the Materials Project"}, {"formula": "Sc", "share_of_atoms": 0.167}], "energy_above_that_mixture_meV_per_atom": 46}, "structure": {"cell": {"a": 3.951, "c": 12.124}, "sites": [["La", "1a", 0, 0, 0], ["La", "2g", 0, 0, 0.3313], ["Sc", "1d", 0.5, 0.5, 0.5], ["Mg", "2h", 0.5, 0.5, 0.1685]], "relaxed_in": "r²SCAN", "before_relaxation": {"source": "a calculated one from the Alexandria database", "space_group": "P4/mmm", "cell": {"a": 3.924, "c": 12.139}, "sites": [["La", "1a", 0, 0, 0], ["La", "2g", 0, 0, 0.33], ["Sc", "1d", 0.5, 0.5, 0.5], ["Mg", "2h", 0.5, 0.5, 0.1672]]}}, "notes_on_the_results": {"notes": ["The magnetic order is undecided, since the lowest states are too close to rank with confidence. DFT often gives a metal weak moments that the real one lacks, so this one's may not be real."]}, "run_times": {"relaxation_and_ground_state": ["The learned potential PET-MAD, first guess at the structure, which DFT may not use (6 atoms): 18 s on 4 vCPUs (AMD EPYC).", "r²SCAN single point, 9 runs: from 9 s (6 atoms, 256 k-points, light settings) to 53 s (6 atoms, 486 k-points, spin-polarised) on 4 vCPUs (AMD EPYC), summing to 3.8 min.", "r²SCAN single point (12 atoms, 128 k-points, spin-polarised, light settings): 11 s on 16 vCPUs (AMD EPYC).", "r²SCAN relaxation (6 atoms, 196 k-points, spin-polarised, 4 steps): 14 s on 16 vCPUs (AMD EPYC).", "r²SCAN single point with band energies (6 atoms, 486 k-points, bands at 126 k-points, spin-polarised): 18 s on 16 vCPUs (AMD EPYC).", "Together these used 28 vCPU-minutes."]}}